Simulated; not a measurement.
{"formula": "HoFeO3", "space_group": "Pnma", "property": "relaxed structure and ground state", "method": {"name": "r²SCAN+rVV10", "program": "our DFT code", "in_general": "The crystal is relaxed with density functional theory in our DFT code, a plane-wave PAW code, using r²SCAN+rVV10, with spin. That is r²SCAN, a meta-GGA functional, with the nonlocal rVV10 term for dispersion forces. DFT starts from a learned potential's guess (PET-MAD or PET-OMat) where that lies near the starting structure, and from the starting structure too where the guess goes far. A few collinear magnetic orders are tried wherever a moment survives, and the relaxation keeps the starting symmetry unless such an order lowers it. All this is at 0 K, for perfectly ordered crystals, without zero-point energy, spin–orbit coupling or a Hubbard U.", "caveats": ["Holding 4f in the core leaves false steps in formation energy. Beyond La's own error against measurement, our sesquioxides in plain r²SCAN are bound too weakly by 0.4 eV for each Pr, 0.25 for Nd and 0.1 for Sm, and too strongly by up to 0.1 for Tb to Er and 0.2 for Tm.", "The steps are smaller in alloys. The energy above competing phases mostly cancels these steps. A frozen 4f shell overstates the lanthanides' contraction. In our r²SCAN tests against measured cells, insulators' volumes were typically 2% too large with Pr or Nd and 1 to 2% too small with Dy to Tm, against 0.5% too large with Y, La or Lu.", "Our PAW files hold the 4f electrons of Ho in the core, as those of a trivalent ion, so its 4f moments and levels are left out unless a method treats that shell by name."]}, "notes": ["Ho is calculated as trivalent, with its 4f electrons held in the core, so their moment and levels are left out. Its PAW file is pslibrary's, regenerated by Quantum ESPRESSO 7.5's atomic code with an added f projector that was set by agreement with VASP.", "Holding 4f in the core leaves false steps in formation energy. Beyond La's own error against measurement, our sesquioxides in plain r²SCAN are bound too weakly by 0.4 eV for each Pr, 0.25 for Nd and 0.1 for Sm, and too strongly by up to 0.1 for Tb to Er and 0.2 for Tm. Gd's and Lu's, with 4f in the valence, are 0.15 and 0.2 too weak on that scale. The steps are smaller in alloys. The energy above competing phases mostly cancels these steps. A frozen 4f shell overstates the lanthanides' contraction. In our r²SCAN tests against measured cells, insulators' volumes were typically 2% too large with Pr or Nd and 1 to 2% too small with Dy to Tm, against 0.5% too large with Y, La or Lu."], "structure": {"cell": {"a": 5.577, "b": 7.54, "c": 5.214}, "sites": [["Ho", "4c", 0.0727, 0.25, 0.4794], ["Fe", "4a", 0, 0, 0], ["O", "4c", 0.4594, 0.25, 0.6149], ["O", "8d", 0.194, 0.5585, 0.6904]], "relaxed_in": "r²SCAN+rVV10", "starting_structure": "a measured one from the Crystallography Open Database", "before_relaxation": {"space_group": "Pnma", "cell": {"a": 5.591, "b": 7.602, "c": 5.278}, "sites": [["Ho", "4c", 0.068, 0.25, 0.4822], ["Fe", "4a", 0, 0, 0], ["O", "4c", 0.4605, 0.25, 0.6091], ["O", "8d", 0.1948, 0.556, 0.6924]]}}, "values": {"volume_Å3_per_atom": 10.96, "density_g_per_cm3": 8.14, "band_gap_eV": 1.62, "least_direct_gap_eV": 1.62, "magnetic_order_without_4f_moments": "antiferromagnetic", "net_spin_moment_without_4f_moments_μB_per_formula_unit": 0.0, "largest_atomic_spin_moment_without_4f_moments_μB": 3.79}, "measured": ["Measured at an unlisted temperature: a = 5.591 Å, b = 7.602 Å and c = 5.278 Å (Marezio et al., Acta Crystallographica B 26, 2008, 1970; COD 2107086). The relaxed volume is 2.3% smaller. In the measured cell, the relaxed fractional coordinates put every atom within 0.04 Å of its measured place."], "notes_on_the_results": {"notes": ["Relaxed HoFeO₃: space group Pnma, 20 atoms in the primitive cell, 10.96 Å³ per atom, 8.14 g/cm³", "Neighbours: Ho has 8 O at 2.21 to 2.66 Å [1 more O at 3.16 Å]. Fe has 6 O (4 at 1.99 and 2 at 2.02 Å) [FeO₆ octahedron]. O1 has 2 Fe at 1.99 Å (142° apart) and 2 Ho at 2.21 and 2.27 Å. O2 has 2 Fe at 1.99 and 2.02 Å (144° apart) and 3 Ho (1 at 2.25, 1 at 2.46 and 1 at 2.66 Å). The shortest Ho–Fe distance is 3.04 Å, Ho–Ho 3.67 Å and Fe–Fe 3.77 Å.", "Formation energy: −2.917 eV per atom, from hcp Ho (space group P6_3/mmc), ferromagnetic bcc Fe (space group Im-3m) and O₂ molecules.", "Magnetism: antiferromagnetic, with no net moment. Spins are opposed in all of the Fe–Fe pairs at 3.77 Å and in all at 3.82 Å. The spins form alternating (110) layers, 2.2 Å apart. The pairs that O bridges at over 140° are Fe–O–Fe at 3.77 Å (142°) and 3.82 Å (144°), all opposed. The moments within atomic spheres, whose radii are about 0.4 of each atom's shortest bond and so grow with it, are Fe ±3.79 μB. Ho's 4f moment is left out, since its 4f electrons are held in the core.", "This is the lowest state found from 18 collinear starts. On the structure relaxed from parallel spins, rougher runs with fewer k-points give the states these energies in meV per Fe, by the share of Fe–Fe pairs that are opposed: this order (all at 3.79 Å, all at 3.83 Å and none at 5.24 Å), −278; half at 3.79 Å, all at 3.83 Å and none at 5.24 Å, −241; none at 3.79 Å, all at 3.83 Å and none at 5.24 Å, −202; all at 3.79 Å, half at 3.83 Å and none at 5.24 Å, −198; parallel, 0. With each relaxed and with the full k-points, this state lies 288 meV per Fe below parallel spins. The list leaves out further states, from −195 up.", "Band gap (r²SCAN+rVV10): 1.62 eV, direct, at the zone-boundary point k = (0, 0.5, 0.5). Here k is in the reciprocal axes of the conventional cell."]}, "run_times": {"this_calculation": ["The learned potential PET-OMat, first guess at the structure, which DFT may not use (20 atoms): 7 s on 4 vCPUs (AMD EPYC).", "Our DFT code, r²SCAN+rVV10 single point, 3 runs (20 atoms): from 15 s (72 k-points, light settings) to 77 s (64 k-points, spin-polarised, light settings) on 4 vCPUs, summing to 2.4 min.", "Our DFT code, r²SCAN+rVV10 single point, 21 runs (spin-polarised): from 7 s (20 atoms, 72 k-points, light settings) to 43 s (40 atoms, 32 k-points, light settings) on 16 vCPUs, summing to 6.9 min.", "Our DFT code, r²SCAN+rVV10 relaxation, 2 runs (20 atoms, spin-polarised, 7 steps): 50 s (90 k-points) and 1.9 min (54 k-points) on 16 vCPUs (AMD EPYC).", "Our DFT code, r²SCAN+rVV10 single point with band energies, 2 runs (20 atoms, 200 k-points, spin-polarised): 25 s (bands at 40 k-points) and 50 s (bands at 101 k-points) on 16 vCPUs.", "Together these used 3.0 vCPU-hours."]}}